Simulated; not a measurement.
{"formula": "BaSrH2F6", "space_group": "C2/c", "property": "spin–orbit splittings at the band edges", "method": {"name": "r²SCAN with spin–orbit coupling", "program": "dft", "known_error": "In our tests on 11 semiconductors with no atom heavier than tellurium, r²SCAN's split-off energies were typically 5% under the measured ones (in Carrier and Wei, arXiv:cond-mat/0403409), while its gaps are usually too narrow, and its spin splittings have had only one test against measurement (Sakano et al., arXiv:1205.3005)."}, "notes": ["The bands, and so the gap, were made self-consistent with spin–orbit coupling, with no atom moved.", "The crystal has an inversion, which with time reversal keeps every level twofold, so no band's spins are split.", "The remaining notes are on the crystal's structure and ground state.", "The gap of a halide in r²SCAN is typically 25 to 35% too narrow, by our tests."], "caution": "Some of these results are doubtful; see the notes after them.", "values": {"r²SCAN_gap_without_the_coupling_eV": 7.82, "r²SCAN_gap_with_the_coupling_eV": 7.8, "valence_top_at": "Γ", "conduction_bottom_at": "Γ", "valence_spin_splitting_meV": 0, "valence_spin_splitting_coefficient_α_eV_Å": 0, "conduction_spin_splitting_meV": 0, "conduction_spin_splitting_coefficient_α_eV_Å": 0}, "structure": {"cell": {"a": 8.638, "b": 9.296, "c": 7.62, "beta": 122.52}, "sites": [["Ba", "4e", 0, 0.1014, 0.25], ["Sr", "4e", 0, 0.6581, 0.25], ["H", "8f", 0.2146, 0.3554, 0.2574], ["F", "8f", 0.1234, 0.4344, 0.1548], ["F", "8f", 0.1422, 0.1208, 0.9921], ["F", "8f", 0.189, 0.2406, 0.6246]], "relaxed_in": "r²SCAN", "starting_structure": "a calculated one from the Alexandria database"}, "ground_state": {"method": "r²SCAN", "program": "dft", "energy_above_hull_meV_per_atom": 35, "magnetic_order": "none"}, "notes_on_the_results": {"notes": ["Without the coupling, the valence edge at Γ has three levels within 139 meV. With it, the second pair of levels there lies 75 meV lower than the first, and the third 172 meV lower. The closest fit to one threefold level has a split-off energy of 83 meV. That doesn't count as a value, since without the coupling another level lies only 13 meV beyond them, and may be among those pairs.", "Without the coupling, the conduction edge isn't a threefold level that lies clear of the other bands, so it gets no split-off energy."]}, "run_times": {"this_property": ["r²SCAN+SOC single point with band energies (20 atoms, 36 k-points, with a search for the band edges over many further k-points): 27 s on 16 vCPUs (Intel Xeon)."]}}